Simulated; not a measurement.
{"formula": "Sc5Ru4Pb", "space_group": "P4/mmm", "property": "relaxed structure and formation energy", "method": {"name": "r²SCAN", "program": "dft", "known_error": "On alloys and other crystals with few anions or none in our tests, it missed measured formation enthalpies by 0.05 eV per atom and volumes by 1.5% on average. Its competing phases and elements may have used any of our builds. Put on one zero, their energies agreed within 0.13 meV per atom in nine of ten, but about one magnetic run in fifty ended in another state."}, "notes": ["A learned potential took the relaxation's first steps, and DFT finished it. No distortion of lower symmetry was looked for, except any that an order of spins or orbitals brings, so the crystal may be unstable against one.", "The values with spin–orbit coupling rest on a further run, with no atom moved. All the others leave it out.", "The hull is built from a list of measured and predicted phases of these elements, in the same method. Most of those were relaxed by a learned potential and then loosely by DFT, which in a few left the potential's cell as it was.", "In our tests the cohesive energies of 22 transition metals missed by 0.4 eV per atom on average, and a compound carries its elements' errors in proportion.", "Without spin–orbit coupling, which lowers free atoms of Tl, Pb, Bi and Po, the cohesive energy is too high.", "The states at the Fermi level are averaged over about 0.1 eV.", "A label such as Sc1 counts that element's sites, in the structure's order.", "The formation energy is relative to hcp Sc (ferromagnetic in r²SCAN, unlike the real metal; the moments lower that metal by about 40 meV per Sc atom), hcp Ru and fcc Pb.", "Our list of phases has no other structure of this formula, so none was compared."], "structure": {"cell": {"a": 3.254, "c": 16.859}, "sites": [["Sc", "1a", 0, 0, 0], ["Sc", "2g", 0, 0, 0.1849], ["Sc", "2g", 0, 0, 0.3672], ["Ru", "2h", 0.5, 0.5, 0.0942], ["Ru", "2h", 0.5, 0.5, 0.284], ["Pb", "1d", 0.5, 0.5, 0.5]], "relaxed_in": "r²SCAN", "before_relaxation": {"source": "a calculated one from the Open Quantum Materials Database", "space_group": "P4/mmm", "cell": {"a": 3.265, "c": 16.978}, "sites": [["Sc", "1a", 0, 0, 0], ["Sc", "2g", 0, 0, 0.1843], ["Sc", "2g", 0, 0, 0.3668], ["Ru", "2h", 0.5, 0.5, 0.0939], ["Ru", "2h", 0.5, 0.5, 0.283], ["Pb", "1d", 0.5, 0.5, 0.5]]}}, "values": {"formation_energy_eV_per_atom": -0.582, "energy_above_hull_meV_per_atom": 0, "cohesive_energy_eV_per_atom": 5.4, "band_gap_eV": 0.0, "states_at_fermi_level_per_eV_per_atom": 0.41, "unenhanced_sommerfeld_coefficient_mJ_per_K2_per_mol_of_atoms": 0.98, "density_g_per_cm3": 7.78, "volume_Å3_per_atom": 17.85, "magnetic_order": "none", "formation_energy_with_spin_orbit_eV_per_atom": -0.582, "band_gap_with_spin_orbit_eV": 0.0, "states_at_fermi_level_with_spin_orbit_per_eV_per_atom": 0.43, "dimensions_of_bonding": 3, "is_polar": false, "nearest_neighbours_Å": {"Sc–Ru": 2.69, "Sc–Pb": 3.21}, "neighbours": {"Sc1": "8 Ru at 2.80 Å and 6 Sc (2 at 3.12 and 4 at 3.25 Å)", "Sc2": "8 Ru (4 at 2.76 and 4 at 2.84 Å) and 6 Sc (1 at 3.07, 1 at 3.12 and 4 at 3.25 Å)", "Sc3": "4 Ru at 2.69 Å, 5 Sc (1 at 3.07 and 4 at 3.25 Å) and 4 Pb at 3.21 Å", "Ru1": "8 Sc (4 at 2.76 and 4 at 2.80 Å) and 6 Ru (1 at 3.18, 1 at 3.20 and 4 at 3.25 Å)", "Ru2": "8 Sc (4 at 2.69 and 4 at 2.84 Å) and 5 Ru (1 at 3.20 and 4 at 3.25 Å)", "Pb": "8 Sc at 3.21 Å and 4 Pb at 3.25 Å"}, "shortest_distances_of_other_pairs_Å": {"Ru–Pb": 3.64}, "lowest_mixture_of_other_formulas": [{"formula": "Sc6Ru5Pb", "space_group": "Immm", "share_of_atoms": 0.8, "formation_energy_eV_per_atom": -0.581, "structure_is_from": "Alexandria"}, {"formula": "Sc3Ru2Pb", "space_group": "P4/mmm", "share_of_atoms": 0.2, "formation_energy_eV_per_atom": -0.58, "structure_is_from": "OQMD"}], "energy_above_that_mixture_meV_per_atom": -1}, "notes_on_the_results": {"notes": ["The relaxed crystal is itself among the listed phases, one from OQMD.", "No lower state came from starting with parallel spins."]}, "run_times": {"relaxation_and_ground_state": ["The learned potential PET-MAD, first guess at the structure, which DFT may not use (10 atoms): 10 s on 4 vCPUs (Intel Xeon).", "r²SCAN single point, 5 runs (10 atoms): from 12 s (256 k-points, light settings) to 28 s (484 k-points) on 4 vCPUs (Intel Xeon), summing to 1.7 min.", "r²SCAN relaxation, 2 runs (10 atoms): 9 s (256 k-points, 5 steps) and 13 s (484 k-points, 4 steps) on 16 vCPUs (Intel Xeon).", "r²SCAN single point with band energies (10 atoms, 288 k-points, bands at 141 k-points): 13 s on 16 vCPUs (Intel Xeon).", "r²SCAN single point with density of states (10 atoms, 98 k-points, 784-point k-mesh for the density of states): 24 s on 4 vCPUs (Intel Xeon).", "r²SCAN+SOC single point with density of states (10 atoms, 98 k-points, 784-point k-mesh for the density of states): 23 s on 16 vCPUs (Intel Xeon).", "Together these used 24 vCPU-minutes."]}}